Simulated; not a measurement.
{"material": "amorphous SiO₂/largely crystalline HfO₂ with an oxide layer of 50% B and 50% Ca, at 10.9×10¹⁴ cations/cm²", "family": "thinner and thicker dipole layers between amorphous silica and largely crystalline hafnia", "design": {"dopant": "B", "codopant": "Ca", "share": 50, "cations": 12}, "added_cations_1e14_per_cm2": {"B": 5.44, "Ca": 5.44}, "method": "Learned potentials made this structure. NEP89 quenched the two films, and PET-MAD relaxed them, and then, with every mass set to 25 u, melted the middle of the stack at 5000 K, held it at 3200 K for 4.5 ps, cooled it to 1400 K in 9 ps and then to 100 K, and relaxed it. r²SCAN at 500 eV (PAW, Γ point, dipole correction) then relaxed it for up to 12 steps, towards 0.12 eV/Å. Atoms tagged 0 stayed where the potentials put them, and those tagged 2 moved as one body. The undoped stacks' and crystalline oxides' values were calculated beforehand in the DFT code, with the same PAW files. A threshold shift is the vacuum step of a blank, which is the same stack with a layer of HfO₂, less this stack's. The blank's layer has as many cations as this one. What HSE06 adds to the blank is taken from a blank with eight. No cell was tested for whether bonds still join the silica to the hafnia.", "check_against_measurements": "At this dose the method failed its check. With La, Al and Y, mean shifts from the blank were 0.37 V off, where predicting no shift gives 0.29, though the three came out in the measured order. From the stack with no layer, which wasn't the check's zero, they were 0.20 V off. The measured values were interpolated or scaled from other doses, and the other elements and quantities are unchecked at this one. No measured shift was compared for B. No measured shift was compared for Ca.", "limits": "There is no silicon channel, gate metal or fixed charge, and the layer was put at the interface by hand. The potentials have no explicit long-range electrostatics. PET-MAD's energies favour large dipoles more than r²SCAN's do, so it probably exaggerates differences between layers. The slab's free faces can set its gap. The melt's height is fixed by an assumed volume for each oxide, which the added thickness mostly repeats.", "note": "This is one small glass. Its step scatters from glass to glass by 0.6 to 1.2 V, depending on the layer, so only the mean of many is a prediction. A state's shares are as the DFT code divides it among the atoms, and another division would give other shares.", "zero_of_the_shifts": "The blank only adds HfO₂ to HfO₂, which should shift nothing, yet its vacuum step lies 0.41 ± 0.05 V from that of the stack with no layer, for an unknown cause. So the zero of these shifts is unsure by about that much, and those from the blank were mostly more negative than the measured ones.", "threshold_shift_of_all_cells_V": {"mean": -0.853, "standard_error": 0.074, "cells": 128, "mean_from_the_stack_with_no_layer": -0.443}, "r2SCAN": {"vacuum_step_hafnia_less_silica_eV": 0.264, "slab_gap_eV": 3.713, "highest_filled_state_shares": {"O": 0.95, "Si": 0.0, "Hf": 0.04, "B": 0.0, "Ca": 0.01}, "lowest_empty_state_shares": {"O": 0.71, "Si": 0.22, "Hf": 0.02, "B": 0.02, "Ca": 0.03}, "threshold_shift_V": -2.24, "largest_force_left_eV_per_angstrom": 0.346, "dopants": {"B": {"effective_coordination_number": 3.1, "oxygen_bond_angstrom": 1.391, "share_of_its_oxygens_on_Si": 0.26, "share_of_its_oxygens_on_Hf": 0.58}, "Ca": {"effective_coordination_number": 5.23, "oxygen_bond_angstrom": 2.336, "share_of_its_oxygens_on_Si": 0.19, "share_of_its_oxygens_on_Hf": 0.74}}, "Si_O_Si_bridges": 44, "oxygens_on_one_Si": 8, "O_O_bonds": 0}, "structure_from_the_learned_potentials": {"cell_angstrom": [10.5, 10.5, 30.0], "elements": "O O Si O Si O O O O O Si Si O O O O O O O Si O O Si O O O O O Si O O O O Si O Si O Si O O Si O O O Si O O O Si O Si Si Si Si Si O O O O O O O O O Si Si Si Si O Si O Si Hf O O O Hf Hf O O O O O O Hf Hf O O O O O O O O O O O O O O O Hf Hf O O Hf Hf O O Hf Hf O O O Hf O O Hf Hf Hf O Hf O O O O O Hf O O Hf Hf O Hf O O O O Hf Hf O O Hf Hf O O O B Ca Ca O O O O B B O O B O O Ca O Ca B O Ca O B O Ca", "tags": "000100110111100000111011001101010000010101100100101111111100111110000000112212212121222121111221222222112111122221221122112121122211211112121112111111111111111111111111111", "positions_angstrom": [[3.497, 2.172, 6.449], [4.709, 10.22, 8.776], [0.591, 2.062, 8.811], [7.434, 2.598, 9.433], [2.102, 1.363, 6.459], [1.678, 7.81, 5.351], [0.729, 2.119, 10.406], [1.289, 4.445, 11.525], [9.574, 1.588, 8.467], [8.582, 0.542, 10.749], [6.989, 4.071, 9.925], [8.391, 3.86, 12.446], [5.742, 4.486, 10.898], [1.025, 2.388, 5.794], [9.637, 4.157, 6.542], [4.038, 8.484, 6.003], [7.383, 0.137, 8.418], [5.687, 0.768, 6.609], [2.732, 6.341, 14.908], [5.423, 5.787, 11.842], [9.393, 6.844, 10.99], [10.448, 8.305, 9.084], [4.67, 1.015, 9.772], [8.271, 4.441, 10.911], [1.365, 6.654, 7.732], [8.922, 6.267, 8.163], [7.699, 7.907, 9.756], [2.317, 7.835, 10.02], [2.509, 8.99, 6.109], [8.028, 8.809, 12.22], [2.26, 10.498, 5.584], [3.365, 0.962, 10.746], [4.19, 7.248, 8.38], [8.236, 1.189, 9.286], [9.948, 6.637, 5.816], [6.011, 10.142, 7.75], [7.526, 5.428, 6.122], [3.59, 6.832, 9.814], [5.747, 3.474, 6.524], [1.313, 7.188, 16.681], [4.978, 2.168, 7.064], [7.054, 2.966, 12.671], [9.783, 2.983, 12.49], [4.911, 2.234, 8.707], [9.001, 5.64, 6.671], [6.862, 6.52, 12.098], [5.216, 6.1, 6.484], [1.629, 1.094, 8.008], [0.726, 2.888, 11.818], [0.963, 3.523, 8.171], [4.292, 5.61, 14.757], [9.188, 7.313, 9.358], [6.136, 1.644, 12.414], [3.309, 2.038, 11.984], [7.871, 7.504, 11.347], [4.674, 6.954, 10.973], [5.508, 6.677, 15.005], [1.849, 2.088, 12.721], [6.573, 4.87, 8.577], [2.074, 9.091, 7.662], [7.081, 0.489, 13.016], [5.874, 1.17, 10.864], [9.746, 0.053, 13.056], [4.598, 1.843, 12.965], [8.377, 10.38, 12.228], [6.244, 4.941, 6.97], [4.938, 7.596, 7.012], [1.471, 7.997, 8.657], [6.199, 8.6, 7.284], [1.042, 6.544, 6.133], [1.518, 5.007, 5.849], [0.704, 3.779, 6.569], [8.232, 6.656, 19.349], [3.182, 4.745, 18.957], [6.378, 6.513, 22.834], [9.878, 3.99, 22.644], [6.516, 3.74, 20.522], [8.128, 5.398, 23.126], [8.124, 9.277, 24.58], [8.304, 6.729, 16.512], [6.378, 3.988, 22.642], [8.24, 2.757, 20.116], [2.878, 6.512, 22.835], [8.102, 5.188, 21.017], [4.627, 5.398, 23.126], [1.126, 0.15, 23.112], [8.131, 6.838, 24.646], [8.165, 7.852, 20.908], [9.877, 1.269, 22.826], [6.613, 5.294, 18.862], [7.325, 4.274, 16.727], [10.141, 0.8, 18.008], [4.736, 5.022, 20.979], [4.625, 9.278, 24.583], [4.628, 6.837, 24.649], [1.175, 5.012, 21.018], [6.375, 9.241, 22.63], [4.626, 4.024, 24.595], [9.878, 6.515, 22.824], [4.625, 1.582, 24.64], [9.878, 9.244, 22.628], [6.378, 7.987, 24.216], [2.983, 3.595, 20.504], [1.028, 7.932, 20.812], [2.878, 9.238, 22.629], [6.378, 7.638, 16.546], [9.905, 3.926, 20.496], [1.029, 0.004, 20.818], [8.177, 10.368, 20.863], [1.126, 5.398, 23.124], [9.878, 7.986, 24.211], [1.128, 4.024, 24.596], [1.127, 1.581, 24.642], [9.655, 5.156, 18.941], [2.878, 7.987, 24.217], [2.876, 1.265, 22.824], [0.148, 10.343, 15.218], [6.39, 9.254, 20.437], [9.877, 2.731, 24.224], [6.377, 2.731, 24.222], [6.772, 8.047, 18.748], [9.861, 9.056, 20.574], [8.126, 4.024, 24.598], [6.054, 3.149, 18.429], [2.876, 3.988, 22.641], [3.458, 1.73, 19.409], [9.746, 3.179, 15.973], [4.626, 0.149, 23.11], [1.122, 6.837, 24.646], [6.377, 1.265, 22.828], [0.226, 1.534, 16.288], [1.55, 1.009, 19.014], [8.127, 1.582, 24.644], [2.788, 8.873, 20.496], [5.827, 0.526, 19.408], [1.054, 2.734, 20.007], [4.767, 7.941, 20.632], [1.126, 9.277, 24.582], [8.929, 4.959, 15.666], [8.127, 0.152, 23.111], [7.518, 9.497, 16.384], [4.283, 4.241, 15.543], [4.523, 6.324, 19.322], [2.877, 2.731, 24.22], [10.359, 8.378, 13.959], [2.516, 9.816, 18.708], [5.206, 9.338, 16.261], [4.708, 1.149, 20.142], [9.742, 8.503, 16.55], [7.632, 1.322, 18.346], [2.913, 7.407, 19.098], [4.991, 2.41, 20.868], [1.981, 1.757, 17.046], [9.705, 8.015, 18.804], [2.546, 4.446, 10.871], [1.501, 6.37, 15.616], [6.191, 1.043, 16.51], [8.608, 4.941, 13.639], [6.667, 4.243, 17.884], [2.904, 5.364, 9.949], [4.808, 6.831, 17.444], [4.354, 2.496, 16.908], [4.358, 10.499, 21.017], [1.074, 6.336, 19.033], [10.273, 9.707, 14.038], [3.392, 3.436, 11.161], [3.222, 8.421, 17.038], [0.392, 5.673, 15.117], [6.297, 10.223, 16.343], [4.501, 5.381, 13.082], [0.239, 6.452, 12.975]]}, "structure_after_r2SCAN": {"cell_angstrom": [10.5, 10.5, 30.0], "elements": "O O Si O Si O O O O O Si Si O O O O O O O Si O O Si O O O O O Si O O O O Si O Si O Si O O Si O O O Si O O O Si O Si Si Si Si Si O O O O O O O O O Si Si Si Si O Si O Si Hf O O O Hf Hf O O O O O O Hf Hf O O O O O O O O O O O O O O O Hf Hf O O Hf Hf O O Hf Hf O O O Hf O O Hf Hf Hf O Hf O O O O O Hf O O Hf Hf O Hf O O O O Hf Hf O O Hf Hf O O O B Ca Ca O O O O B B O O B O O Ca O Ca B O Ca O B O Ca", "tags": "000100110111100000111011001101010000010101100100101111111100111110000000112212212121222121111221222222112111122221221122112121122211211112121112111111111111111111111111111", "positions_angstrom": [[3.497, 2.172, 6.449], [4.709, 10.22, 8.776], [0.591, 2.062, 8.811], [7.449, 2.598, 9.366], [2.102, 1.363, 6.459], [1.678, 7.81, 5.351], [0.806, 2.043, 10.389], [1.304, 4.372, 11.469], [9.574, 1.588, 8.467], [8.576, 0.518, 10.71], [7.05, 4.057, 9.905], [8.494, 3.867, 12.453], [5.776, 4.417, 10.836], [1.025, 2.388, 5.794], [9.637, 4.157, 6.542], [4.038, 8.484, 6.003], [7.383, 0.137, 8.418], [5.687, 0.768, 6.609], [3.174, 6.449, 14.774], [5.48, 5.736, 11.749], [9.381, 6.841, 10.925], [10.448, 8.305, 9.084], [4.701, 1.019, 9.79], [8.34, 4.393, 10.882], [1.365, 6.654, 7.732], [8.922, 6.267, 8.163], [7.707, 7.963, 9.717], [2.323, 7.811, 10.01], [2.509, 8.99, 6.109], [7.953, 8.81, 12.199], [2.26, 10.498, 5.584], [3.416, 0.916, 10.785], [4.19, 7.248, 8.38], [8.236, 1.189, 9.286], [9.948, 6.637, 5.816], [6.011, 10.142, 7.75], [7.526, 5.428, 6.122], [3.599, 6.812, 9.809], [5.747, 3.474, 6.524], [1.563, 7.358, 16.223], [4.978, 2.168, 7.064], [7.111, 3.036, 12.7], [9.794, 2.846, 12.401], [4.911, 2.234, 8.707], [9.001, 5.64, 6.671], [6.926, 6.44, 11.968], [5.216, 6.1, 6.484], [1.629, 1.094, 8.008], [0.757, 2.814, 11.797], [0.963, 3.523, 8.171], [4.63, 5.611, 14.569], [9.177, 7.336, 9.332], [6.198, 1.714, 12.434], [3.364, 2.019, 11.999], [7.878, 7.515, 11.303], [4.717, 6.934, 10.927], [5.905, 6.624, 14.506], [1.894, 2.07, 12.739], [6.573, 4.87, 8.577], [2.074, 9.091, 7.662], [7.146, 0.536, 12.979], [5.906, 1.243, 10.872], [9.818, 0.011, 12.884], [4.652, 1.874, 12.987], [8.387, 10.361, 12.187], [6.244, 4.941, 6.97], [4.938, 7.596, 7.012], [1.471, 7.997, 8.657], [6.199, 8.6, 7.284], [1.042, 6.544, 6.133], [1.518, 5.007, 5.849], [0.704, 3.779, 6.569], [8.586, 6.68, 18.608], [3.536, 4.749, 18.334], [6.783, 6.512, 22.159], [10.283, 3.989, 21.969], [6.886, 3.727, 19.89], [8.532, 5.396, 22.451], [8.528, 9.276, 23.905], [8.656, 6.757, 16.22], [6.782, 3.987, 21.967], [8.624, 2.761, 19.428], [3.282, 6.511, 22.16], [8.578, 5.204, 20.276], [5.032, 5.397, 22.451], [1.531, 0.149, 22.437], [8.535, 6.837, 23.971], [8.516, 7.864, 20.21], [10.281, 1.268, 22.151], [6.935, 5.302, 18.223], [7.68, 4.189, 16.186], [10.613, 0.578, 17.307], [5.13, 5.006, 20.323], [5.03, 9.276, 23.909], [5.032, 6.836, 23.974], [1.505, 5.012, 20.318], [6.779, 9.24, 21.955], [5.03, 4.023, 23.92], [10.282, 6.514, 22.149], [5.03, 1.581, 23.966], [10.282, 9.243, 21.953], [6.783, 7.986, 23.542], [3.358, 3.58, 19.852], [1.426, 7.946, 20.178], [3.282, 9.237, 21.955], [6.778, 7.706, 15.962], [10.275, 3.92, 19.783], [1.433, 0.002, 20.162], [8.582, 10.384, 20.188], [1.531, 5.397, 22.45], [10.282, 7.984, 23.536], [1.533, 4.023, 23.922], [1.531, 1.58, 23.968], [10.0, 5.037, 17.971], [3.282, 7.986, 23.542], [3.281, 1.264, 22.15], [0.836, 10.178, 14.624], [6.79, 9.27, 19.785], [10.282, 2.73, 23.549], [6.781, 2.729, 23.547], [7.172, 8.113, 18.078], [10.238, 9.048, 19.937], [8.53, 4.022, 23.923], [6.36, 3.139, 17.861], [3.28, 3.987, 21.966], [3.846, 1.743, 18.767], [10.119, 3.013, 15.566], [5.03, 0.148, 22.435], [1.527, 6.836, 23.971], [6.781, 1.264, 22.153], [0.709, 1.418, 15.634], [1.943, 0.974, 18.394], [8.531, 1.581, 23.97], [3.2, 8.862, 19.854], [6.22, 0.545, 18.724], [1.416, 2.72, 19.327], [5.175, 7.933, 19.967], [1.53, 9.275, 23.908], [9.49, 4.894, 15.697], [8.531, 0.15, 22.436], [7.924, 9.576, 15.728], [4.686, 4.28, 15.395], [4.873, 6.313, 18.691], [3.282, 2.73, 23.545], [10.464, 8.271, 13.557], [2.996, 9.84, 18.083], [5.606, 9.389, 15.604], [5.118, 1.15, 19.487], [10.107, 8.618, 16.094], [8.013, 1.37, 17.629], [3.278, 7.398, 18.466], [5.388, 2.39, 20.24], [2.408, 1.724, 16.42], [10.132, 7.95, 18.221], [2.572, 4.394, 10.842], [1.874, 6.431, 15.298], [6.573, 1.1, 15.817], [8.946, 4.955, 13.554], [6.953, 4.223, 17.294], [2.92, 5.341, 9.942], [5.202, 6.924, 16.853], [4.696, 2.364, 16.44], [4.774, 10.493, 20.344], [1.43, 6.379, 18.446], [10.57, 9.595, 13.634], [3.415, 3.384, 11.122], [3.592, 8.457, 16.407], [0.877, 5.584, 14.834], [6.689, 10.281, 15.67], [4.534, 5.254, 12.924], [0.275, 6.289, 12.766]]}, "run_times": ["melt and quench of 2 cells with the learned potential PET-MAD, 64 runs (171 atoms): 2,069 to 6,524 s each on 4 vCPUs (AMD EPYC, Intel Xeon).", "r²SCAN relaxation, 128 runs (171 atoms): 123 to 849 s each on 16 vCPUs (AMD EPYC, Intel Xeon).", "HSE06 single point, 4 runs (171 atoms): 473 to 707 s each on 16 vCPUs (AMD EPYC)."]}